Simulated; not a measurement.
{"formula": "Sc4In2O9", "space_group": "P-3c1", "property": "point defect", "of": {"defect": "Sc vacancy", "site": ["Sc", "4d", "1/3", "2/3", 0.3116]}, "method": {"name": "HSE06 supercell at one k-point, with the atoms held where r²SCAN left them after a search in PBEsol, and corrected for its size", "program": "VASP 6.6.1, with our DFT code for the band gap and the permittivities, and pydefect 0.10.1 for the correction", "known_error": "This sort of defect wasn't checked systematically, but donors' levels deeper than 0.1 eV were 0.3 eV from measured ones on average, and anion vacancies' 0.5 eV; it binds localised holes less deeply than our study in r²SCAN, by up to 2 eV in the widest gaps."}, "notes": ["At a charge of −1 or above, the vacancy's holes can bond the anions around it in many ways. So further starting structures brought those anions together, or moved one towards the empty site. The most promising new structures, if any, were also relaxed in r²SCAN, and count where it finds them clearly lower. A still lower one isn't ruled out.", "Only the nearest neighbours are listed, so longer bonds may be left out.", "The remaining notes are on the crystal's structure and ground state.", "The gap in r²SCAN is typically 20 to 30% too narrow, by our tests."], "caution": "Some of these results are doubtful; see the notes after them.", "structure": {"cell": {"a": 5.382, "c": 14.412}, "sites": [["Sc", "4d", "1/3", "2/3", 0.022], ["Sc", "4d", "1/3", "2/3", 0.3116], ["In", "4c", 0, 0, 0.1426], ["O", "6f", 0.3069, 0, 0.25], ["O", "12g", 0.0339, 0.3764, 0.9177]], "relaxed_in": "r²SCAN", "starting_structure": "a calculated one from the Alexandria database"}, "values": {"host_band_gap_eV": 5.43, "stable_charges": [3, 2, 1, -1, -3], "further_charges_may_be_stable": true, "transition_levels": [{"charges": "+3/+2", "above_valence_band_eV": 0.79, "below_conduction_band_eV": 4.63}, {"charges": "+2/+1", "above_valence_band_eV": 1.32, "below_conduction_band_eV": 4.11}, {"charges": "+1/-1", "above_valence_band_eV": 1.54, "below_conduction_band_eV": 3.88}, {"charges": "-1/-3", "above_valence_band_eV": 1.66, "below_conduction_band_eV": 3.76}]}, "ground_state": {"method": "r²SCAN", "program": "our DFT code", "energy_above_hull_meV_per_atom": 45, "magnetic_order": "none"}, "notes_on_the_results": {"notes": ["Charges from +3 to −3 were calculated, in a supercell of 120 atoms whose images lie 10.8 Å apart. There, at one mean-value k-point, away from Γ, VASP relaxed 58 defect structures with PBEsol, and then, with r²SCAN, the best at each charge that the defect held. A relaxation stops, often at its first step in the second functional, once it is predicted to gain under 4 meV more in the first or 8 meV in the second, and that gain is counted. One that runs out of steps may have up to 50 meV left. The size correction (after Kumagai and Oba) uses a static permittivity of 15.8 to 17.3 by axis. Of two sites it is on the one that is lowest at a charge of −3, by 0.43 eV in PBEsol. Its other charges were started only there, and on another site its levels may differ.", "VASP then ran HSE06 on eight of the defect's structures and on the perfect cell, with the atoms held. Those are the states that were stable in r²SCAN or might become so, and the hybrid hasn't tested any other charge. The valence-band top is the perfect cell's highest level, moved by r²SCAN's step from its k-point to the true top, and the gap of 5.4 eV is HSE06's by our DFT code.", "A hybrid can put a charge's structures and spins in another order than r²SCAN does, and tends to favour bonds between anions. So any other one that r²SCAN had relaxed was to be repeated too, if by r²SCAN's differences of energy it would come within 0.2 eV of being stable in HSE06, or within 0.8 eV where it has more such bonds than r²SCAN's choice. That added one run, at a charge of +1. For the charge of +1, a state with one more such bond and no unpaired electron lies 0.08 eV below the first one that HSE06 ran, and takes its place. r²SCAN had put it 0.06 eV above its own choice.", "As the Fermi level rises through the gap, the defect's charge goes from +3 to +2, then +1, then −1, then −3. (+3/+2) lies 0.79 eV above the valence-band top and 4.63 eV below the conduction-band bottom. (+2/+1) lies 1.32 eV above the valence-band top and 4.11 eV below the conduction-band bottom. (+1/−1) lies 1.54 eV above the valence-band top and 3.88 eV below the conduction-band bottom. It takes more than one electron at once, but there the charge 0 lies 0.02 eV higher, so near that a negative U isn't shown. (−1/−3) lies 1.66 eV above the valence-band top and 3.76 eV below the conduction-band bottom. It takes more than one electron at once, but there the charge −2 lies 0.05 eV higher, so near that a negative U isn't shown.", "Counting from the valence-band top, the study from r²SCAN's energies, in the same gap, has (+3/+2) at 0.56 eV; (+2/+1) at 1.22 eV; (+1/−2) unsettled at 1.40 eV; (−2/−3) at 1.88 eV. That study's energy at a charge of −2 isn't plain r²SCAN's, whose self-interaction tends to spread a carrier. The trapped hole's energy is taken from its orbital, as calculated in the same structure without that carrier.", "At a charge of −3, its 6 nearest O (at first 2.07 to 2.20 Å away) move about 0.2 Å outwards. At a charge of −1, one O atom nearby moves 1.1 Å, and then has 1 O at 1.51 Å, while one other O atom moves 0.5 Å. At a charge of +1, one O atom nearby moves 2.0 Å, into the empty site, and then has 2 O at 1.49 Å. At a charge of +2, with one unpaired electron and 79% of the atoms' spin on two O, one O atom nearby moves 2.0 Å, into the empty site, and then has 2 O at 1.33 to 1.40 Å. At a charge of +3, one O atom nearby moves 2.2 Å, into the empty site, and then has 2 O at 1.42 to 1.45 Å, while one other O atom moves 1.3 Å, and 4 atoms have between them formed 3 O–O bonds of 1.42 to 1.48 Å.", "At a charge of +2, HSE06 leaves a force of 1.4 eV/Å, net of any in the perfect cell, on an atom, so that state might gain up to some tenths of an eV by relaxing. With self-interaction taken out, the study in r²SCAN traps a hole 1.88 eV from the valence-band top, at a charge of −2. Methods can differ by half an eV or more on such a carrier, even on one structure.", "In the study in r²SCAN, the last hole at a charge of +3 is bound hardly more deeply, if at all, than one that traps itself in the perfect crystal, which gains 0.41 eV with its self-interaction avoided. So it may belong or pass to the host, and that charge may not be stable. HSE06 often makes so wide a gap too narrow, by a few tenths of an eV or, in the widest, by over 2 eV, so levels may lie further from one edge or both than is given, and one just inside the true gap may be missed."]}, "run_times": {"this_property": ["Our DFT code, r²SCAN single point (30 atoms, 36 k-points): 14 s on 4 vCPUs (Intel Xeon).", "Our DFT code, HSE06 single point (30 atoms, 36 k-points): 87 s on 16 vCPUs (AMD EPYC).", "Our DFT code, r²SCAN single point with band energies (30 atoms, 72 k-points, bands at 4 k-points): 19 s on 4 vCPUs (AMD EPYC).", "Our DFT code, r²SCAN DFPT Γ-point phonons, permittivity and Born charges with their ground state (30 atoms, 36 k-points, further k-points of its own for the field's response): 64 s on 16 vCPUs (AMD EPYC).", "pydefect, finite-size charge corrections, 77 runs: 2 to 4 s each on 4 vCPUs, summing to 3.3 min.", "Its runs, timed or not, include those on the perfect crystal, and the semilocal search for the defect's structures."]}}